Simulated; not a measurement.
{"formula": "CaCo2In3", "space_group": "Cmcm", "property": "Bader charges", "method": {"name": "r²SCAN, with Bader's analysis of the density", "program": "our DFT code", "known_error": "In our tests on over 100 crystals, our DFT code's and VASP's mean charges of an element differed by 0.01 e in the median, and by about 0.3 e at most, in perchlorates, where our DFT code's match a calculation with all the electrons."}, "notes": ["Sites are numbered by element in the order of the structure's list, and are given only where an element's atoms differ by 0.05 e or more.", "A Bader charge is not an oxidation state: in a salt it's usually smaller, and in an alloy it also counts how the atoms share the space.", "Our own script averages the atoms' charges, and gives any maximum of the density on a bond between two like atoms of a non-metal or metalloid to those atoms.", "Electrons between the atoms, as in an electride, count as an atom's unless the density has a maximum there.", "The remaining notes are on the crystal's structure and ground state.", "r²SCAN puts the magnetic metals Cr, Fe and Co too low in energy beside many of their compounds, so one that has been made can seem unstable, most of all where that element is among its competing phases.", "r²SCAN can give a metal moments that are too large, or that the real one lacks, and can choose the wrong order."], "caution": "The crystal's structure or ground state is in some doubt; see the notes after the results.", "structure": {"cell": {"a": 9.893, "b": 9.009, "c": 5.43}, "sites": [["Ca", "4c", 0, 0.1144, 0.25], ["Co", "8e", 0.2643, 0, 0], ["In", "4c", 0, 0.4691, 0.25], ["In", "8g", 0.1773, 0.7632, 0.25]], "relaxed_in": "r²SCAN", "starting_structure": "a guess, made by putting other elements into a known structure and scaling its cell"}, "values": {"mean_charges_e": {"Ca": 1.32, "Co": -0.41, "In": -0.17}, "charges_of_unlike_sites_e": {"In1": -0.07, "In2": -0.22}, "mean_basin_volumes_Å3": {"Ca": 14.8, "Co": 16.9, "In": 24.2}}, "ground_state": {"method": "r²SCAN", "program": "our DFT code", "energy_above_hull_meV_per_atom": 210, "magnetic_order": "ferromagnetic"}, "notes_on_the_results": {"notes": ["The remaining notes are on the crystal's structure and ground state.", "The crystal's relaxation moved far from the starting structure."]}, "run_times": {"this_property": ["Our DFT code, r²SCAN single point with Bader charges (12 atoms, 360 k-points, spin-polarised): 58 s on 16 vCPUs (AMD EPYC)."]}}